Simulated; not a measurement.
{"fragment": "SiH4", "formula": "SiH4", "covered_by": "acac*, 3 in the cell, or 1.7 a nm²", "abbreviations": {"acac": "acetylacetonate, C5H7O2"}, "face": "Rh(211)", "about": "Part of a network of reactions for the thermal atomic layer deposition of Rh on itself. The slab was cut from the crystal at rev-vdW-DF2's lattice (a = 3.811 Å), and is 8.4 Å thick, with its lowest 50% of atoms held. It has (111) terraces three atoms wide, between (100) steps. In rev-vdW-DF2's tests of this slab with Cl, CO and an adatom, a finer k-mesh than the energies' moved an energy of adsorption by up to 0.02 eV (1.3%), a wider cell (where the site was the same) by 0.006 eV (0.4%), and more held layers by 0.03 eV (1.7%), where the percentages are of those energies' mean size. The clean slab has no moment in rev-vdW-DF2, but r²SCAN+rVV10 has a magnetic state that is 2 meV an atom lower, which isn't used.", "method": "Plane-wave PAW DFT in our DFT code. rev-vdW-DF2 made the structures and vibrations, from starts that learned potentials proposed, and r²SCAN+rVV10, optB88-vdW and RPBE are single points on those structures. optB88-vdW is close kin to rev-vdW-DF2, so their agreement shows little. RPBE has no dispersion, so it binds large fragments too weakly, to the slab and to each other. A star marks what is adsorbed. Energies are electronic, with no zero-point energy unless they say so. PET-MAD ran with D3 dispersion. The slab is Rh120, with its lowest 60 atoms held, in a cell of 1.78 nm² by 27.5 Å, with a dipole correction. Its k-mesh is 2×2 shifted for structures and 2×2 shifted for energies, which are extrapolated from a Gaussian smearing of 0.2 eV. Each energy had a search for lower electronic states. rev-vdW-DF2's also tested for a magnet, and the other methods have spin only where it found one. In a bond or a structure the slab's atoms are marked (s) and the layer's (l), and z is from the slab's highest atom under the layer alone. Atoms count as bonded within 1.22 times the sum of their covalent radii plus 0.1 Å, and hollows of different stacking aren't told apart. Wavenumbers are with the slab held still, so by the reduced mass the stretch of a bond to one of its atoms is too low, by up to about half where that atom is much the lighter. The layer is held still too, so the stretch of a heavy atom's bond to one of its light atoms can be several times too low. The layer's copies are spectators, and whatever the equation names is added to them. Every structure has that same count, which stay whole on the slab but are arranged anew, and its energy is taken against the layer alone, as its own search arranged it, which needn't be the lowest way. What is added can squeeze the spectators into the rest of a small cell, which can cost more than on a wide face at this coverage. Only a metal atom that is added, bare or in a complex, may bond to spectators, and not if one of its ligands is their like. Any other bond to one counts as another species, and so as another step. Whether such a layer would form, or last at a process's temperature, isn't tested here.", "the_layer_alone_in_rev-vdW-DF2": {"copies_by_their_bonds": {"C to 1 Rh (×2); O to 1 Rh (×2)": 2, "C to 1 Rh (×3); O to 1 Rh (×2)": 1}}, "known_errors": ["Against 9 binding energies of H, O and small molecules on Ru, Rh and Ir, derived from measurements, the mean absolute error was 0.33 eV (29% of the mean size) in rev-vdW-DF2, 0.49 (43%) in r²SCAN+rVV10, 0.33 (29%) in optB88-vdW and 0.29 (25%) in RPBE. In rev-vdW-DF2, all of them were too strong. RPBE's error is mostly that of NH₃ and two alkanes, which it binds too weakly or not at all. In rev-vdW-DF2, 7 differences between them of over 0.2 eV (0.61 on average) were 25% off, and 100% had the right sign. So rev-vdW-DF2 missed our pass mark (0.2 eV and 25%, with differences under 50% off and 85% right in sign). Trends between faces are barely tested. No measured case had a halogen, a precursor or a large ligand, or was on Mo or a compound.", "That check is of clean faces. Among spectators only two values were checked, water's binding among O on Ru and CO's barrier to burning among O on Rh (with 0.44 of a layer, against the measured 0.5), and the mean absolute error was 0.18 eV (20% of the mean size) in rev-vdW-DF2, 0.33 (37%) in r²SCAN+rVV10, 0.18 (21%) in optB88-vdW and 0.27 (30%) in RPBE. These are too few for a pass.", "A lower arrangement may exist. A fragment that is no step's reactant has seldom had such a start.", "Of 161 random states and tops on covered faces, a search twice as long from another seed found one lower by over 0.1 eV for 29 (18%), by 1.12 eV at most, and only a higher one for 25. It found one for 1 of the 2 that had none.", "In 14 random cases with no spin in the narrower cells, VASP's r²SCAN+rVV10 gave the saddles' heights over their two ends within 0.008 eV of this program's on average (1.0% of their mean size), and 0.04 eV at worst."], "search": "The learned potential PET-MAD relaxed 56 starts, and then 32 changes to the lowest. The starts brought the free molecule down onto the layer or into a hole in it, so a lower form may lie behind a barrier. Some were set aside, as it broke up (41 starts). Another learned potential relaxed the lowest again. DFT relaxed 5 of the proposed structures.", "reaction": "SiH4(g) → SiH4*", "its_energy_eV": {"covered": {"rev-vdW-DF2": -0.26, "r²SCAN+rVV10": -0.27, "optB88-vdW": -0.34, "RPBE": 0.11, "range": "0.45 eV, 184% of their mean size (0.08 eV without RPBE)", "signs": "differ, but only by RPBE's"}}, "entrance": "PET-MAD pressed the molecule through the layer onto the slab and lifted it off in several ways, and DFT relaxed only the highest point of the lowest one or two, with the height of its centre held and springs that keep its bonds from stretching far, which can raise it. A point whose layer then moved by over 0.8 Å is passed over, so the easiest way in may be lower. It lay 5.3 Å from the slab, and at -0.10 eV against the free molecule in rev-vdW-DF2. So no clear barrier over the gas was seen, but the potential may hide one further in. The layer moved by up to 0.7 Å in that relaxation, so a point further in may lie higher.", "in_rev-vdW-DF2": {"bonded": "it lies clear of the slab", "bonds_to_the_slab_Å": "none, and the nearest contact is 3.92 Å", "own_bonds_Å": {"Si1–H2": 1.5, "Si1–H3": 1.49, "Si1–H4": 1.48, "Si1–H5": 1.5}, "bader_charge_e": 0.01, "bader_charges_e": {"Si1": 2.63, "H2": -0.67, "H3": -0.64, "H4": -0.64, "H5": -0.67}, "work_function_eV": {"the_layer_alone": 4.52, "with_it": 4.65}, "wavenumbers_cm-1": "42 53 77 136 210 239 875 881 895 945 958 2137 2141 2198 2217", "to_the_nearest_spectators_Å": ["H4–H(l) 2.50", "Si1–O(l) 2.97", "Si1–O(l) 3.51"], "structure_Å": "Si1 0.00 0.00 4.36; H2 -0.69 0.57 5.55; H3 1.21 0.81 4.07; H4 -0.96 -0.01 3.22; H5 0.39 -1.40 4.70; H(l) -2.85 0.51 1.68; O(l) 1.26 -1.08 1.89; O(l) 0.06 2.50 1.90"}, "notes": ["On the clean face it relaxed to SiH* + 3 H*.", "Some of the clean face's values are from a cell of another width."], "doubts": ["Some of these results are doubtful; see the notes after them."], "notes_on_the_results": {"doubts": ["In rev-vdW-DF2 4 of 5 starts of SiH4* didn't stay as they were. The lowest of those became SiH3* + H*, 2.13 eV below the given state, which may be short-lived.", "On PET-MAD 41 of 56 starts of SiH4* broke up, so it may split where it reaches the slab, as most of those starts put it in a ready hole in the layer. Its state is only the lowest that stayed whole."]}, "run_times": ["a search for a fragment's layers with the learned potential PET-MAD (260 atoms): 11,988 s on 16 vCPUs (AMD EPYC).", "anneals by molecular dynamics, and relaxations with a learned potential, and not DFT (162 atoms): 139 s on one shared H100.", "relaxations with a learned potential, and not DFT, 2 runs (162 to 167 atoms): 1 to 3 s each on one shared H100.", "rev-vdW-DF2 relaxation of a slab in our DFT code, 9 runs (162 to 167 atoms): 449 to 2,845 s each on 16 vCPUs (AMD EPYC, Intel Xeon).", "rev-vdW-DF2 single point on a slab in our DFT code, with a search for lower electronic states, 6 runs (162 to 167 atoms): 105 to 1,568 s each on 16 vCPUs (AMD EPYC, Intel Xeon).", "a search for a fragment's poses with the learned potential PET-MAD (125 atoms): 317 s on 16 vCPUs (AMD EPYC).", "a search for a fragment's poses among spectators with the learned potential PET-MAD (167 atoms): 1,856 s on 16 vCPUs (AMD EPYC).", "r²SCAN+rVV10 single point on a slab in our DFT code, with a search for lower electronic states, 4 runs (162 to 167 atoms): 335 to 1,139 s each on 16 vCPUs (AMD EPYC, Intel Xeon).", "optB88-vdW single point on a slab in our DFT code, with a search for lower electronic states, 4 runs (162 to 167 atoms): 247 to 428 s each on 16 vCPUs (Intel Xeon).", "RPBE single point on a slab in our DFT code, with a search for lower electronic states, 4 runs (162 to 167 atoms): 85 to 187 s each on 16 vCPUs (AMD EPYC, Intel Xeon).", "rev-vdW-DF2 force constants of an adsorbate by finite differences in our DFT code (167 atoms): 1,763 s on 16 vCPUs (AMD EPYC).", "rev-vdW-DF2 relaxation with a molecule's height held in our DFT code, with the learned potential PET-MAD choosing the steps, 2 runs (167 atoms): 477 to 784 s each on 16 vCPUs (AMD EPYC, Intel Xeon)."]}